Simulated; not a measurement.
{"formula": "ScZrPdCu", "space_group": "F-43m", "property": "plasma frequency and Fermi velocity", "method": {"name": "r²SCAN", "program": "The DFT code and BoltzTraP2 26.3.1", "known_error": "In our tests on 28 metals, its plasma frequencies missed the measured ones by 13% in the median and were mostly too high, most of all in the magnets Fe and FeSn, at 1.7 and 2.6 times the measured."}, "notes": ["BoltzTraP2 interpolated the bands from 624 irreducible k-points. The sums over the Fermi surface are at 300 K, without spin–orbit coupling. The plasma frequency is Drude's, unscreened. All electrons are taken to have one mean free path λ, which isn't calculated. Correlations that make electrons heavier are left out."], "structure": {"cell": {"a": 6.577}, "sites": [["Sc", "4a", 0, 0, 0], ["Zr", "4b", 0.5, 0.5, 0.5], ["Pd", "4c", 0.25, 0.25, 0.25], ["Cu", "4d", 0.75, 0.75, 0.75]], "relaxed_in": "r²SCAN", "starting_structure": "a calculated one from the Open Quantum Materials Database"}, "values": {"plasma_frequency_eV": 3.98, "rms_fermi_velocity_1e5_m_per_s": 3.58, "resistivity_times_mean_free_path_1e-16_ohm_m2": 11.8}, "ground_state": {"method": "r²SCAN", "program": "dft", "energy_above_hull_meV_per_atom": 85, "magnetic_order": "none"}, "notes_on_the_results": {"notes": ["On their own k-mesh, these sums have 0.84 states per eV and atom at the Fermi level."]}, "run_times": {"this_property": ["r²SCAN single point with band energies, 7 runs (4 atoms, 9×9×9 k-mesh): from 9 s (bands at 45 k-points) to 46 s (bands at 320 k-points) on 4 vCPUs (Intel Xeon), summing to 2.7 min.", "BoltzTraP2, band interpolation and Boltzmann transport, 4 runs (4 atoms, 4 bands): from 6 s (45 irreducible k-points) to 10 s (624 irreducible k-points) on 4 vCPUs (AMD EPYC), summing to 29 s.", "Together these used 13 vCPU-minutes."]}}